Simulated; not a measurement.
{"formula": "KAgPu2S4", "space_group": "Cmcm", "property": "altermagnetism and spin splitting", "method": {"name": "r²SCAN", "program": "dft", "known_error": "Its classing of a given order agreed with a second analysis for all 137 antiferromagnets in our tests, so it is as sure as the calculated order and structure."}, "notes": ["These values belong to the calculated collinear order, which may well not be the real one, and another order would have others.", "The values leave out spin–orbit coupling.", "The remaining notes are on the crystal's structure and ground state.", "A partly filled 5f shell has several states in r²SCAN, and a calculation can end in one that is up to 0.1 eV per atom above the lowest, with another gap and another ranking of the magnetic orders.", "The moments on plutonium are the spins alone, without the orbital moment, which opposes the spin and is usually as large or larger. The real moments on plutonium, and their order, may be quite different, or they may vanish. With five 5f electrons plutonium's real moment is about 1 μB at most, and with six it is zero, so a larger spin here doesn't mean a larger real moment.", "r²SCAN puts the filled 5f levels of plutonium too high and the empty ones too low, so the real gap may be much wider than r²SCAN's.", "r²SCAN can choose the wrong magnetic order, or give one to a crystal that really has none."], "caution": "The crystal's structure or ground state is in some doubt; see the notes after the results.", "structure": {"cell": {"a": 4.12, "b": 13.814, "c": 14.191}, "sites": [["K", "4c", 0, 0.1165, 0.25], ["Ag", "4c", 0, 0.8408, 0.25], ["Pu", "8f", 0, 0.3698, 0.0627], ["S", "4a", 0, 0, 0], ["S", "4c", 0, 0.4451, 0.25], ["S", "8f", 0, 0.2612, 0.604]], "relaxed_in": "r²SCAN", "starting_structure": "a calculated one from the Alexandria database"}, "values": {"is_altermagnet": false, "largest_spin_moment_within_a_sphere_μB": 4.74, "best_other_order_less_best_altermagnet_meV_per_magnetic_atom": -6.6}, "ground_state": {"method": "r²SCAN", "program": "dft", "energy_above_hull_meV_per_atom": 6, "magnetic_order": "antiferromagnetic", "kind_of_order_is_decided_in_this_method": false}, "notes_on_the_results": {"notes": ["In the calculated order, spins are parallel out to 4.12 Å, and opposed in all of the Pu–Pu pairs at 4.29 Å and in none at 5.31 Å. The real crystal's pattern can be another.", "It isn't an altermagnet, since a translation takes one spin's atoms to the other's, which makes the two spins' bands the same at every k-point. Of the orders that were searched, the best altermagnet lies 6.6 meV per Pu higher. That compares the best order of each sort on the structure and k-points of the search's rougher runs, and so leaves out what each gains by relaxing.", "The remaining notes are on the crystal's structure and ground state.", "The magnetic order is undecided, since the lowest states are too close to rank with confidence.", "The gap depends on the order: in r²SCAN and on the same k-points, another state, with a net moment of 10.0 μB per formula unit, has a gap that is 0.40 eV narrower.", "The ground state's band edges weren't searched for again with spin–orbit coupling, so its gap with that may be too wide."]}}